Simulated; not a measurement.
{"formula": "Sr3Cu2Ga4", "space_group": "C2/m", "property": "electric field gradients and quadrupole couplings", "method": {"name": "r²SCAN", "program": "dft", "known_error": "In our tests on 74 crystals, 83 quadrupole couplings of various elements lay typically 10% from the measured ones, and within 25% four times in five, though small ones can be far off."}, "notes": ["The gradients are for atoms at rest. Vzz is the tensor's principal value of largest size. A coupling is the size of eQVzz/h, for the isotope's tabulated quadrupole moment Q (Stone, IAEA, INDC(NDS)-0833, 2021). A site's number counts its element's sites in the structure's order."], "caution": "Some of these results are doubtful; see the notes after them.", "values": {"sites": {"Sr1": {"Vzz_1e21_V_per_m2": 5.19, "asymmetry": 0.65, "isotope": "87Sr", "quadrupole_coupling_size_MHz": 38.3, "highest_NQR_line_MHz": 6.16}, "Sr2": {"Vzz_1e21_V_per_m2": 3.58, "asymmetry": 0.34, "isotope": "87Sr", "quadrupole_coupling_size_MHz": 26.4, "highest_NQR_line_MHz": 4.35}, "Cu": {"Vzz_1e21_V_per_m2": 2.07, "asymmetry": 0.89, "Vzz_axis": "at 73° to its shortest bond (to Ga)", "isotope": "63Cu", "quadrupole_coupling_size_MHz": 11.0, "highest_NQR_line_MHz": 6.2}, "Ga1": {"Vzz_1e21_V_per_m2": 5.3, "asymmetry": 0.18, "isotope": "69Ga", "quadrupole_coupling_size_MHz": 21.9, "highest_NQR_line_MHz": 11.0}, "Ga2": {"Vzz_1e21_V_per_m2": 1.38, "asymmetry": 0.82, "isotope": "69Ga", "quadrupole_coupling_size_MHz": 5.7, "highest_NQR_line_MHz": 3.15}}}, "structure": {"cell": {"a": 11.516, "b": 4.275, "c": 9.202, "beta": 109.27}, "sites": [["Sr", "2a", 0, 0, 0], ["Sr", "4i", 0.4, 0, 0.3111], ["Cu", "4i", 0.3159, 0, 0.6933], ["Ga", "4i", 0.1556, 0, 0.4284], ["Ga", "4i", 0.2712, 0, 0.9361]], "relaxed_in": "r²SCAN", "starting_structure": "a calculated one from the Alexandria database"}, "ground_state": {"method": "r²SCAN", "program": "dft", "energy_above_hull_meV_per_atom": 54, "magnetic_order": "none"}, "notes_on_the_results": {"notes": ["By Löwdin's projections, Cu's d orbitals hold 9.71 electrons, and dxy + dx²−y² − (dxz + dyz)/2 − dz² is −0.03, with z along the axis of Vzz. These counts move charge from anions to cations, so they compare only between sites with like neighbours, and to about 0.03 electron. A positive imbalance makes Vzz more positive, but uneven p orbitals, which aren't counted, often outweigh it.", "At Sr1, Sr2, Ga1 and Ga2, a coarser mesh of k-points may change the gradient by up to a quarter, or by 0.04 × 10²¹ V/m² where it is small.", "Where the asymmetry is near 1, Vzz's sign and axis say little."]}, "run_times": {"this_property": ["r²SCAN single point with electric field gradients, 2 runs (9 atoms): 25 s (1,920 k-points) and 28 s (972 k-points) on 16 vCPUs.", "r²SCAN single point (9 atoms, 480 k-points): 21 s on 16 vCPUs (AMD EPYC).", "Together these used 20 vCPU-minutes."]}}